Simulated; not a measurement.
{"formula": "Ti3Fe4Si4", "space_group": "Immm", "property": "relaxed structure and formation energy", "method": {"name": "r²SCAN", "program": "dft", "known_error": "On magnetic metals in our tests, it missed measured formation enthalpies by 0.08 eV per atom and volumes by 2% on average. Its competing phases and elements may have used any of our builds. Put on one zero, their energies agreed within 0.13 meV per atom in nine of ten, but about one magnetic run in fifty ended in another state."}, "notes": ["A learned potential took the relaxation's first steps, and DFT finished it. No distortion of lower symmetry was looked for, except any that an order of spins or orbitals brings, so the crystal may be unstable against one.", "The hull is built from a list of measured and predicted phases of these elements, in the same method. Most of those were relaxed by a learned potential and then loosely by DFT, which in a few left the potential's cell as it was.", "In our tests the cohesive energies of 22 transition metals missed by 0.4 eV per atom on average, and a compound carries its elements' errors in proportion.", "The states at the Fermi level are averaged over about 0.1 eV.", "A label such as Ti1 counts that element's sites, in the structure's order.", "The formation energy is relative to ω-Ti (lower in r²SCAN than its usual form), ferromagnetic bcc Fe and diamond Si.", "Our list of phases has no other structure of this formula, so none was compared.", "r²SCAN puts the magnetic metals Cr, Fe and Co too low in energy beside many of their compounds, so one that has been made can seem unstable, most of all where that element is among its competing phases. In our tests, the formation energies of CoSb, Co₂P, Zr₂Co, HfCo₂, FeGe, FeSi and Cr₃Si lay about 0.1 to 0.2 eV per atom above measured ones, but those of Pt's alloys with Cr or Fe (CrPt₃, FePt, FePt₃ and Fe₃Pt) lay about as far below.", "r²SCAN can give a metal moments that are too large, or that the real one lacks, and can choose the wrong order."], "caution": "Some of these results are doubtful; see the notes after them.", "values": {"formation_energy_eV_per_atom": -0.508, "energy_above_hull_meV_per_atom": 77, "cohesive_energy_eV_per_atom": 5.18, "band_gap_eV": 0.0, "states_at_fermi_level_per_eV_per_atom": 0.52, "unenhanced_sommerfeld_coefficient_mJ_per_K2_per_mol_of_atoms": 1.23, "density_g_per_cm3": 5.43, "volume_Å3_per_atom": 13.32, "magnetic_order": "antiferromagnetic", "kind_of_order_is_decided_in_this_method": true, "net_moment_μB_per_formula_unit": 0.0, "dimensions_of_bonding": 3, "is_polar": false, "nearest_neighbours_Å": {"Fe–Si": 2.29, "Ti–Si": 2.63}, "neighbours": {"Ti1": "6 Si (4 at 2.72 and 2 at 2.78 Å), 8 Fe at 3.11 Å and 2 Ti at 3.48 Å", "Ti2": "6 Si (4 at 2.63 and 2 at 2.64 Å), 6 Fe (4 at 2.72 and 2 at 2.92 Å) and 1 Ti at 3.03 Å", "Fe": "4 Si (2 at 2.29, 1 at 2.30 and 1 at 2.38 Å), 3 Fe (2 at 2.65 and 1 at 2.74 Å) and 5 Ti (2 at 2.72, 1 at 2.92 and 2 at 3.11 Å)", "Si1": "2 Fe at 2.30 Å, 1 Si at 2.53 Å and 6 Ti (4 at 2.63 and 2 at 2.72 Å)", "Si2": "6 Fe (4 at 2.29 and 2 at 2.38 Å) and 3 Ti (2 at 2.64 and 1 at 2.78 Å)"}, "lowest_mixture_of_other_formulas": [{"formula": "TiFeSi", "space_group": "P-62m", "share_of_atoms": 0.545, "formation_energy_eV_per_atom": -0.649, "structure_is_from": "the Materials Project"}, {"formula": "TiFe2Si2", "space_group": "Pbcm", "share_of_atoms": 0.455, "formation_energy_eV_per_atom": -0.51, "structure_is_by_analogy": true}], "energy_above_that_mixture_meV_per_atom": 77}, "structure": {"cell": {"a": 3.475, "b": 6.714, "c": 12.56}, "sites": [["Ti", "2a", 0, 0, 0], ["Ti", "4j", 0.5, 0, 0.3794], ["Fe", "8l", 0, 0.296, 0.326], ["Si", "4h", 0, 0.1882, 0.5], ["Si", "4i", 0, 0, 0.2213]], "relaxed_in": "r²SCAN", "before_relaxation": {"source": "a guess, made by putting other elements into a known structure and scaling its cell", "space_group": "Immm", "cell": {"a": 3.766, "b": 6.382, "c": 12.321}, "sites": [["Ti", "2a", 0, 0, 0], ["Ti", "4j", 0.5, 0, 0.3775], ["Fe", "8l", 0, 0.3001, 0.3233], ["Si", "4h", 0, 0.1932, 0.5], ["Si", "4i", 0, 0, 0.215]]}}, "notes_on_the_results": {"notes": ["Against the structure on which the magnetic orders were first compared, the lowest one's relaxation strains the crystal by up to 3.1%."]}, "run_times": {"relaxation_and_ground_state": ["The learned potential PET-OMat, first guess at the structure, which DFT may not use (11 atoms): 9 s on 4 vCPUs (AMD EPYC).", "r²SCAN single point, 7 runs (11 atoms): from 12 s (64 k-points, spin-polarised) to 32 s (288 k-points, spin-polarised, light settings) on 4 vCPUs (AMD EPYC), summing to 2.5 min.", "r²SCAN single point, 23 runs (spin-polarised): from 10 s (11 atoms, 288 k-points, light settings) to 2.4 min (22 atoms, 216 k-points, light settings) on 16 vCPUs, summing to 8.8 min.", "r²SCAN relaxation, 3 runs (spin-polarised): from 24 s (11 atoms, 288 k-points, 6 steps) to 1.8 min (11 atoms, 300 k-points, 7 steps) on 16 vCPUs (AMD EPYC), summing to 3.3 min.", "r²SCAN single point, 2 runs (11 atoms, spin-polarised, light settings): 22 s (288 k-points) and 27 s (432 k-points) on 16 vCPUs (AMD EPYC).", "r²SCAN single point (11 atoms, 288 k-points, spin-polarised, light settings): 83 s on 4 vCPUs (AMD EPYC).", "r²SCAN single point with band energies (11 atoms, 648 k-points, bands at 414 k-points, spin-polarised): 22 s on 16 vCPUs (AMD EPYC).", "Together these used 3.8 vCPU-hours."]}}